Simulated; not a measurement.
{"formula": "C11H10AgN3O3", "space_group": "P2/c", "property": "effective masses", "method": {"name": "r²SCAN+rVV10 without spin–orbit coupling or phonons, as the bare bands' conductivity masses, averaged over each edge's carriers at 300 K", "program": "The DFT code and BoltzTraP2 26.3.1"}, "notes": ["A carrier's mass is the harmonic mean over directions.", "The distance to the next band is the least at one k-point, among the states within 0.1 eV of the edge.", "A density-of-states mass gives the effective density of states at 300 K, and can lie under the conductivity mass where a band isn't parabolic.", "Coordinates of k are in the reciprocal axes of the conventional cell.", "The remaining notes are on the crystal's structure and ground state.", "r²SCAN+rVV10 puts Cu's and Ag's filled d levels too high, so such a compound's gap is typically 0.6 to 1.1 eV too narrow, and can close."], "caution": "Some of these results are doubtful; see the notes after them.", "values": {"electron_mass_mₑ": 3.2, "electron_masses_by_direction_mₑ": {"at 5° from a": 1.5, "along b": 6.7, "at 5° from the normal to the ab plane": 6.7}, "electron_density_of_states_mass_mₑ": 4.6, "effective_density_of_conduction_states_at_300_K_per_cm3": 2.5e+20, "conduction_bottom_at": "near k = (0.04, 0.5, −0.37)", "distance_to_the_next_conduction_band_eV": 0.0, "hole_mass_mₑ": 11, "hole_masses_by_direction_mₑ": {"along [10−1]": 7.7, "along b": 9.1, "at 22° from the normal to the bc plane": 40}, "hole_density_of_states_mass_mₑ": 9.8, "effective_density_of_valence_states_at_300_K_per_cm3": 7.7e+20, "valence_top_at": "near k = (0.22, 0.5, 0.21)", "distance_to_the_next_valence_band_eV": 0.0}, "structure": {"cell": {"a": 5.392, "b": 8.118, "c": 12.445, "beta": 93.45}, "sites": [["Ag", "2e", 0, 0.2559, 0.25], ["C", "2f", 0.5, 0.4887, 0.25], ["C", "4g", 0.2827, 0.3022, 0.9815], ["C", "4g", 0.2847, 0.3949, 0.0753], ["C", "4g", 0.3177, 0.2002, 0.4589], ["C", "4g", 0.4868, 0.2041, 0.9637], ["C", "4g", 0.4886, 0.3867, 0.1492], ["O", "2e", 0, 0.7324, 0.25], ["O", "4g", 0.0829, 0.0356, 0.6724], ["N", "2e", 0, 0.8869, 0.25], ["N", "4g", 0.3163, 0.2888, 0.3678], ["H", "4g", 0.1272, 0.3066, 0.9221], ["H", "4g", 0.1339, 0.4779, 0.0913], ["H", "4g", 0.1564, 0.1236, 0.4692], ["H", "4g", 0.3359, 0.4318, 0.7488], ["H", "4g", 0.4987, 0.1313, 0.8912]], "relaxed_in": "r²SCAN+rVV10", "starting_structure": "a measured one from the Crystallography Open Database"}, "ground_state": {"method": "r²SCAN+rVV10", "program": "dft", "energy_above_hull_meV_per_atom": 367, "magnetic_order": "none"}, "notes_on_the_results": {"notes": ["The remaining notes are on the crystal's structure and ground state.", "Its volume ends 6% smaller than in the measured structure from which it began. The calculation leaves out thermal and zero-point expansion."], "on_the_method": {"known_error": "We have no test on bands as narrow as its electrons' and holes', whose masses depend strongly on the functional, and whose real carriers often hop as small polarons."}}, "run_times": {"this_property": ["r²SCAN+rVV10 single point with band energies, 6 runs (56 atoms, 24 k-points): from 10 s (bands at 2 k-points) to 54 s (bands at 320 k-points) on 16 vCPUs (AMD EPYC), summing to 3.6 min.", "BoltzTraP2, band interpolation and Boltzmann transport (56 atoms, 8 bands, 449 irreducible k-points): 5 s on 4 vCPUs (AMD EPYC).", "Together these used 58 vCPU-minutes."]}}